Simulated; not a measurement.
{"formula": "Ba3Sr8Ca3", "space_group": "C2/m", "property": "plasma frequency and Fermi velocity", "method": {"name": "r²SCAN", "program": "The DFT code and BoltzTraP2 26.3.1", "known_error": "In our tests on 28 metals, its plasma frequencies missed the measured ones by 13% in the median and were mostly too high, most of all in the magnets Fe and FeSn, at 1.7 and 2.6 times the measured."}, "notes": ["BoltzTraP2 interpolated the bands from 1564 irreducible k-points. The sums over the Fermi surface are at 300 K, without spin–orbit coupling. The plasma frequency is Drude's, unscreened. All electrons are taken to have one mean free path λ, which isn't calculated. Correlations that make electrons heavier are left out.", "These are the figures of the magnetic order that is given, and can change much with that order."], "caution": "The crystal's structure or ground state is in some doubt; see the notes after the results.", "structure": {"cell": {"a": 27.374, "b": 4.216, "c": 18.165, "beta": 131.03}, "sites": [["Ba", "2a", 0, 0, 0], ["Ba", "4i", 0.3532, 0, 0.2438], ["Sr", "4i", 0.1698, 0, 0.9859], ["Sr", "4i", 0.1722, 0, 0.364], ["Sr", "4i", 0.3543, 0, 0.4613], ["Sr", "4i", 0.4992, 0, 0.7628], ["Ca", "2c", 0, 0, 0.5], ["Ca", "4i", 0.2989, 0, 0.7944]], "relaxed_in": "r²SCAN", "starting_structure": "a calculated one from the Alexandria database"}, "values": {"plasma_frequency_eV": 1.24, "rms_fermi_velocity_1e5_m_per_s": 2.06, "resistivity_times_mean_free_path_1e-16_ohm_m2": 75.7, "lowest_plasma_frequency_eV": 1.05, "highest_plasma_frequency_eV": 1.38, "resistivity_times_mean_free_path_along_best_axis_1e-16_ohm_m2": 63.1, "resistivity_times_mean_free_path_along_worst_axis_1e-16_ohm_m2": 101}, "ground_state": {"method": "r²SCAN", "program": "dft", "energy_above_hull_meV_per_atom": 60, "magnetic_order": "ferromagnetic", "kind_of_order_is_decided_in_this_method": false}, "notes_on_the_results": {"notes": ["The plasma frequency is 1.38 eV along b, 1.28 at 5° from the normal to the bc plane and 1.05 at 5° from c, with a root mean square of 1.24.", "The resistivity times λ is 63.1 × 10⁻¹⁶ Ω m² along b, 72.2 normal to the bc plane and 101 along c, with a harmonic mean of 75.7.", "The mean plasma frequency is 0.82 eV for the majority spin and 0.93 eV for the minority spin, which add in squares. In these sums the two spins have 0.38 and 0.41 states per eV and atom, with root-mean-square velocities of 1.97 and 2.14 × 10⁵ m/s. With one relaxation time, the current's spin polarisation is 12%, in favour of the minority spin.", "The remaining notes are on the crystal's structure and ground state.", "The magnetic order is undecided, since the lowest states are too close to rank with confidence. DFT often gives a metal weak moments that the real one lacks, so this one's may not be real."]}, "run_times": {"this_property": ["r²SCAN single point with band energies, 10 runs (14 atoms, 135 k-points, spin-polarised): from 76 s (bands at 40 k-points) to 2.9 min (bands at 782 k-points) on 16 vCPUs (AMD EPYC), summing to 23 min.", "BoltzTraP2, band interpolation and Boltzmann transport, 5 runs (14 atoms): from 3 s (25 bands, 40 irreducible k-points) to 17 s (26 bands, 1,564 irreducible k-points) on 4 vCPUs, summing to 30 s.", "Together these used 6.3 vCPU-hours."]}}